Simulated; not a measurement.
{"subject": "A step of wet etching: the Si–H bond of Si(SiH₃)₂(OH)–H, attacked in water by F⁻, with 3 further water molecules", "context": "The cluster is a free molecule that stands for one site of silicon, with no lattice to hold it. The etchant is met in ammonium fluoride and buffered HF. Clusters and etchants are crossed systematically, so this needn't be a workable etch, and one step's rate isn't a film's etch rate.", "cluster_smiles": "O[Si:1]([SiH3])([SiH3])[H:2]", "etchant_smiles": "[F-:3]", "numbered_atoms": "1 is the centre, 2 leaves it, and 3 or an atom like it attacks. Protons on N, O, S and halogens are free to move, so the names are of the starting forms.", "total_charge": -1, "method": {"search": "A learned potential (OrbMol-v2), with a correction for the solvent that we fitted to DFT, searched at random for the complexes, intermediates and saddles, with protons passing directly or by way of the other molecules. It kept only paths on which the named etchant breaks the named bond, though a water may bind the centre too, and which leave the cluster's other bonds whole. So an attack by another of the molecules, on another bond or on a capping group may be faster. Most of that search ran on a quicker network that we taught to copy the potential, which then refined the lowest. All structures are closed shells, so no path by way of radicals, or of the solid's own electrons and holes, was searched.", "structures_and_vibrations": "B3LYP-D4 in PySCF, in a C-PCM continuum of water with SMD's radii (but at least 2 Å for metals), then converged the lowest candidates, followed each saddle downhill to both its ends by relaxations in short steps, and gave the vibrations, by differences of its forces. Its basis is def2-SVP on H to F, and def2-TZVP on heavier atoms without the main groups' f functions, with diffuse functions on N, chalcogens and halogens. Every structure, vibration and energy here is from DFT or beyond. ", "energies": "Final energies are single points by PySCF, in the def2-TZVPD basis with density fitting, in SMD's continuum of water at 25 °C, with SMD18's radii for Br and I and at least 2 Å for each metal. Elements past Kr have def2's scalar-relativistic core potentials, and there is no other relativity, no spin–orbit coupling and no counterpoise correction. The second continuum is C-PCM, with 1.2 times the van der Waals radii (1.32 Å for H, and at least 2.4 Å for metals) and no surface tensions. The values in a vacuum are on the same structures. There most ions with two or more negative charges don't bind their last electrons, which only the basis holds in. CCSD(T) is a composite estimate of its basis limit in a vacuum, with ωB97M-V's solvation energy added: Hartree–Fock in quadruple zeta, MP2's correlation extrapolated from triple and quadruple zeta (both by PySCF), and Psi4's DLPNO-CCSD(T) less its local MP2 in triple zeta, with its normal cut-offs, but for a tight one on pairs and looser ones on triples. The bases are jun-cc-pV(n+d)Z for H, B to F and Al to Cl, cc-pwCVnZ for the d block, and aug-cc-pwCVnZ less its highest diffuse shell for the heavier p block, with core potentials from Cu on. The d block's outer cores and the heavier p block's d shells are correlated, and other cores are frozen. On 14 small reactions of ours, the local approximation was 0.014 eV (0.6% of their mean size) from canonical CCSD(T) on average, and at most 0.04 eV (3%), and bound every complex a little too weakly.", "charges_and_bond_orders": "Charges, Wiberg's bond orders (both in intrinsic atomic orbitals) and frontier levels are ωB97M-V's in SMD. Atoms are numbered by their lines in that point's own structure, and angles are in degrees.", "free_energies": "A free energy adds to each method's energy the zero-point and thermal terms of a rigid rotor and harmonic oscillator, with Grimme's free-rotor entropy for soft modes, at 1 mol/L. Each state is the lowest arrangement that was found for it, with no symmetry number or entropy of conformers, so values are for one bond. Changes of conformer and of hydrogen bonds, the moves of protons away from an intermediate's centre or within the reactants' and products' complexes, and a metal's uptake of water are all taken to be fast.", "barriers_and_rates": "The barrier is the largest rise in free energy along the path, from the separate reactants, their complex, or any intermediate that is reached before that rise's top. B3LYP-D4, with estimated thermal terms, judges which minima off the path are so reached. But where such a minimum seemed deep enough to raise the barrier, and its way in lay within about 30 kJ/mol of that top, ωB97M-V at 25 °C settles it for all methods. Every method's barrier is along the path that is lowest by ωB97M-V, which needn't be its own lowest. Rates are Eyring's, with no tunnelling or recrossing. The continuum is that of pure water at 25 °C at every temperature, which is a rough stand-in for a hot or concentrated bath, and its own entropy is counted in the energy. Bringing molecules together costs a gas's entropy here, so a barrier from the separate reactants probably grows too fast with temperature, by roughly 15 kJ/mol in 100 K, and these rates give no reliable activation energy."}, "known_errors": "These calculations missed their check against measurements, in every method. On 31 measured rates of molecules in water, ωB97M-V's barriers are 13 kJ/mol (17%) off on average, which is over a hundredfold in rate. It orders 49 of 53 clearly different pairs of molecules' rates rightly, but its differences are about as far off as the measured ones are large. Against 19 etch rates of Si, Ge and their compounds, each taken as one site's barrier, it's 27 kJ/mol (30%) off, and orders only 16 of 21 clear pairs rightly, so it doesn't predict selectivities. Its 22 activation energies are 30 kJ/mol (51%) too low on average. No molecule tested an oxidation, fluoride's attack on Si, or any bond of Si or Ge but Si–O, and nothing tested HfO₂, ZrO₂, a low-k film or any III–V compound but AlN. For Si–Si and Si–H bonds, ωB97M-V's barriers are 4 kJ/mol (5%) off on average against five etch rates of silicon, in baths with no oxidant. In our own tests, three new searches in place of the one, with an earlier and less thorough way of following them up, moved 102 barriers by 4 kJ/mol (6%) on average, 13 of them by over 10, and by at most 26. Converging and vibrating the structures again in a triple-zeta basis on every atom moved 21 smaller cases' barriers by 1.2 kJ/mol (1.4%) on average, and by at most 4. The forces leave out the grid's response. Adding it, on a finer grid, moved 34 structures' free energies by 0.3 kJ/mol on average (0.4% of a typical barrier), and by at most 3.", "separate_reactants": {"about": "The zero of every level is the cluster alone at 1 mol/L, and the etchant together with its waters at 1 mol/L, each in the continuum.", "cluster": {"centre": "Si2", "centre's_charge": 0.7, "centre's_neighbours": [{"atoms": "Si2–H6", "group": "H, which leaves", "length_ang": 1.486, "bond_order": 0.93, "charge": -0.14}, {"atoms": "Si2–O1", "group": "OH", "length_ang": 1.676, "bond_order": 0.74, "charge": -0.91, "hydrogen_bonds_accepted": 0, "angle_from_the_leaving_atom": 104}, {"atoms": "Si2–Si3", "group": "SiH₃", "length_ang": 2.355, "bond_order": 0.96, "charge": 0.35, "angle_from_the_leaving_atom": 110}, {"atoms": "Si2–Si4", "group": "SiH₃", "length_ang": 2.355, "bond_order": 0.96, "charge": 0.35, "angle_from_the_leaving_atom": 109}], "highest_filled_eV": -9.28, "lowest_empty_eV": 0.769}, "etchant_with_its_waters": {"molecules": "F⁻ + 3 H₂O", "highest_filled_eV": -11.043, "imaginary_modes_counted_as_real_per_cm": ["44i"]}}, "mechanism": "associative: the centre takes a new group, and the bond breaks afterwards", "lowest_path_found": [{"point": "the reactants' complex", "molecules": "Si₃H₈O + F⁻ + 3 H₂O", "free_energy_at_25_C_kJ_per_mol": {"ωB97M-V": 22.0, "PBE0-D3(BJ)": 18.8, "r²SCAN-D4": 15.8, "LC-ωPBE-D3(BJ)": 24.3, "CCSD(T)": 23.9, "ωB97M-V in C-PCM": 21.7}, "energy_without_thermal_terms_by_ωB97M-V_kJ_per_mol": -45.5, "centre": "Si2", "centre's_charge": 0.69, "centre's_neighbours": [{"atoms": "Si2–H5", "group": "H, which leaves", "length_ang": 1.489, "bond_order": 0.92, "charge": -0.14}, {"atoms": "Si2–O1", "group": "OH", "length_ang": 1.661, "bond_order": 0.77, "charge": -0.92, "hydrogen_bonds_accepted": 1, "angle_from_the_leaving_atom": 106}, {"atoms": "Si2–Si3", "group": "SiH₃", "length_ang": 2.356, "bond_order": 0.96, "charge": 0.35, "angle_from_the_leaving_atom": 108}, {"atoms": "Si2–Si4", "group": "SiH₃", "length_ang": 2.357, "bond_order": 0.95, "charge": 0.33, "angle_from_the_leaving_atom": 108}]}, {"point": "saddle 1", "what": "Between the two ends of its descents, Si2–F6 forms.", "unstable_mode_per_cm": "99i", "that_mode_mostly_changes": ["Si2–F6"], "free_energy_at_25_C_kJ_per_mol": {"ωB97M-V": 42.4, "PBE0-D3(BJ)": 49.2, "r²SCAN-D4": 42.6, "LC-ωPBE-D3(BJ)": 52.1, "CCSD(T)": 50.7, "ωB97M-V in C-PCM": 37.8}, "energy_without_thermal_terms_by_ωB97M-V_kJ_per_mol": -29.5, "centre": "Si2", "centre's_charge": 0.75, "centre's_neighbours": [{"atoms": "Si2–H5", "group": "H, which leaves", "length_ang": 1.519, "bond_order": 0.83, "charge": -0.24}, {"atoms": "Si2–O1", "group": "OH", "length_ang": 1.7, "bond_order": 0.7, "charge": -0.87, "hydrogen_bonds_accepted": 1, "angle_from_the_leaving_atom": 94}, {"atoms": "Si2–Si3", "group": "SiH₃", "length_ang": 2.346, "bond_order": 0.95, "charge": 0.36, "angle_from_the_leaving_atom": 103}, {"atoms": "Si2–Si4", "group": "SiH₃", "length_ang": 2.349, "bond_order": 0.94, "charge": 0.34, "angle_from_the_leaving_atom": 102}, {"atoms": "Si2–F6", "group": "F", "length_ang": 2.146, "bond_order": 0.19, "charge": -0.7, "hydrogen_bonds_accepted": 1, "angle_from_the_leaving_atom": 176}]}, {"point": "intermediate 1", "what": "an adduct", "molecules": "Si₃H₈OF⁻ + 3 H₂O", "free_energy_at_25_C_kJ_per_mol": {"ωB97M-V": 31.1, "PBE0-D3(BJ)": 40.0, "r²SCAN-D4": 34.3, "LC-ωPBE-D3(BJ)": 40.3, "CCSD(T)": 39.9, "ωB97M-V in C-PCM": 25.7}, "energy_without_thermal_terms_by_ωB97M-V_kJ_per_mol": -39.8, "centre": "Si2", "centre's_charge": 0.74, "centre's_neighbours": [{"atoms": "Si2–H5", "group": "H, which leaves", "length_ang": 1.484, "bond_order": 0.9, "charge": -0.17}, {"atoms": "Si2–O1", "group": "OH", "length_ang": 1.798, "bond_order": 0.53, "charge": -0.92, "hydrogen_bonds_accepted": 1, "angle_from_the_leaving_atom": 90}, {"atoms": "Si2–Si3", "group": "SiH₃", "length_ang": 2.351, "bond_order": 0.95, "charge": 0.35, "angle_from_the_leaving_atom": 119}, {"atoms": "Si2–Si4", "group": "SiH₃", "length_ang": 2.356, "bond_order": 0.94, "charge": 0.32, "angle_from_the_leaving_atom": 122}, {"atoms": "Si2–F6", "group": "F", "length_ang": 1.933, "bond_order": 0.31, "charge": -0.67, "hydrogen_bonds_accepted": 1, "angle_from_the_leaving_atom": 85}]}, {"point": "saddle 2", "what": "Between the two ends of its descents, Si2–H5 breaks, H10 moves from O1 to O7 and H18 moves from O7 to H5.", "unstable_mode_per_cm": "887i", "that_mode_mostly_changes": ["O7–H18", "H5–H18"], "free_energy_at_25_C_kJ_per_mol": {"ωB97M-V": 83.9, "PBE0-D3(BJ)": 77.3, "r²SCAN-D4": 63.1, "LC-ωPBE-D3(BJ)": 91.6, "CCSD(T)": 94.1, "ωB97M-V in C-PCM": 74.8}, "energy_without_thermal_terms_by_ωB97M-V_kJ_per_mol": 22.6, "centre": "Si2", "centre's_charge": 1.05, "centre's_neighbours": [{"atoms": "Si2–H5", "group": "H₂, which leaves", "length_ang": 2.108, "bond_order": 0.19, "charge": -0.31}, {"atoms": "Si2–O1", "group": "OH", "length_ang": 1.667, "bond_order": 0.74, "charge": -0.91, "hydrogen_bonds_accepted": 1, "angle_from_the_leaving_atom": 87}, {"atoms": "Si2–Si3", "group": "SiH₃", "length_ang": 2.344, "bond_order": 0.93, "charge": 0.32, "angle_from_the_leaving_atom": 74}, {"atoms": "Si2–Si4", "group": "SiH₃", "length_ang": 2.343, "bond_order": 0.93, "charge": 0.33, "angle_from_the_leaving_atom": 74}, {"atoms": "Si2–F6", "group": "F", "length_ang": 1.675, "bond_order": 0.53, "charge": -0.62, "hydrogen_bonds_accepted": 0, "angle_from_the_leaving_atom": 176}], "other_changing_bonds": [{"atoms": "H5–H18", "length_ang": 0.996, "bond_order": 0.48}, {"atoms": "O7–H18", "length_ang": 1.268, "bond_order": 0.39}]}, {"point": "the products' complex", "molecules": "Si₃H₆OF⁻ + H₂ + 3 H₂O", "free_energy_at_25_C_kJ_per_mol": {"ωB97M-V": -38.3, "PBE0-D3(BJ)": -30.7, "r²SCAN-D4": -46.8, "LC-ωPBE-D3(BJ)": -26.8, "CCSD(T)": -40.0, "ωB97M-V in C-PCM": -47.2}, "energy_without_thermal_terms_by_ωB97M-V_kJ_per_mol": -80.1, "centre": "Si2", "centre's_charge": 1.14, "centre's_neighbours": [{"atoms": "Si2–H5", "group": "H₂, which leaves", "length_ang": 4.127, "bond_order": 0, "charge": 0.0}, {"atoms": "Si2–O1", "group": "O", "length_ang": 1.59, "bond_order": 1.0, "charge": -1.06, "hydrogen_bonds_accepted": 2}, {"atoms": "Si2–Si3", "group": "SiH₃", "length_ang": 2.367, "bond_order": 0.9, "charge": 0.27}, {"atoms": "Si2–Si4", "group": "SiH₃", "length_ang": 2.367, "bond_order": 0.9, "charge": 0.27}, {"atoms": "Si2–F6", "group": "F", "length_ang": 1.661, "bond_order": 0.55, "charge": -0.61, "hydrogen_bonds_accepted": 0}], "imaginary_modes_counted_as_real_per_cm": ["88i"]}], "barrier": {"at_25_C_kJ_per_mol": {"ωB97M-V": 83.9, "PBE0-D3(BJ)": 77.3, "r²SCAN-D4": 63.1, "LC-ωPBE-D3(BJ)": 91.6, "CCSD(T)": 94.1, "ωB97M-V in C-PCM": 74.8}, "range_over_the_methods_kJ_per_mol": 31.0, "that_range_as_percent_of_ωB97M-V's_barrier": 37, "by_ωB97M-V_it_runs": "from the separate reactants to saddle 2", "its_parts_by_ωB97M-V_kJ_per_mol": {"energy_in_a_vacuum": -67.0, "the_continuum": 89.6, "zero_point_energy": -0.1, "thermal_enthalpy": -5.5, "minus_T_times_entropy": 66.9}, "the_same_rise_by_the_structures'_B3LYP-D4_kJ_per_mol": 93.7}, "rates": [{"celsius": 25, "barrier_by_ωB97M-V_kJ_per_mol": 83.9, "log10_of_the_rate_per_second_with_1_mol_per_L_of_etchant": {"ωB97M-V": -1.9, "PBE0-D3(BJ)": -0.8, "r²SCAN-D4": 1.7, "LC-ωPBE-D3(BJ)": -3.2, "CCSD(T)": -3.7, "ωB97M-V in C-PCM": -0.3}, "log10_of_the_dilute_rate_constant_from_the_separate_reactants_by_ωB97M-V_L_per_mol_s": -1.9}, {"celsius": 80, "barrier_by_ωB97M-V_kJ_per_mol": 95.6, "log10_of_the_rate_per_second_with_1_mol_per_L_of_etchant": {"ωB97M-V": -1.3, "PBE0-D3(BJ)": -0.3, "r²SCAN-D4": 1.8, "LC-ωPBE-D3(BJ)": -2.4, "CCSD(T)": -2.8, "ωB97M-V in C-PCM": 0.1}}], "net_reaction": {"about": "That bond's reaction with the neutral reagent, between separate molecules in the continuum with no explicit water, each at 1 mol/L but for water, which is pure. Against eight measured equilibria, ωB97M-V's net reactions are 28 kJ/mol (109%) too favourable for the four in which HF replaces a borate's OH, and 6 (47%) off on average for the rest. Against the NBS tables (Wagman et al., J. Phys. Chem. Ref. Data 11, Suppl. 2, 1982), ωB97M-V in SMD hydrates a lone HF 14 kJ/mol (43%) too weakly, and a water 4 kJ/mol (16%) too strongly, which by itself makes the side with HF too high.", "smiles": "F + O[SiH]([SiH3])[SiH3] >> O[Si](F)([SiH3])[SiH3] + [H][H]", "free_energy_at_25_C_kJ_per_mol": {"ωB97M-V": -107.1, "PBE0-D3(BJ)": -96.2, "r²SCAN-D4": -111.8, "LC-ωPBE-D3(BJ)": -101.3, "CCSD(T)": -104.6, "ωB97M-V in C-PCM": -111.8}, "energy_without_thermal_terms_by_ωB97M-V_kJ_per_mol": -104.1}, "starts_in_the_search": 10001, "series": ["Si–H, with OH or SiH₃ on the centre, in which what changes is the number of SiH₃ groups on the centre", "M(OH)–H with two M′H₃ groups, in which what changes is the elements M and M′", "Si(SiH₃)(OH)R–H, in which what changes is the group R on the centre", "Si(SiH₃)₂(OH)–H with each etchant"], "structures_ang": {"the separate cluster": ["O -0.884 -1.201 -1.616", "Si -0.354 0.138 -0.758", "Si -1.498 0.364 1.288", "Si 1.972 0.069 -0.392", "H -0.777 -2.074 -1.207", "H -0.682 1.289 -1.640", "H -1.045 1.600 1.982", "H -2.969 0.446 1.080", "H -1.213 -0.800 2.169", "H 2.719 -0.046 -1.674", "H 2.406 1.311 0.303", "H 2.326 -1.096 0.463"], "the reactants' complex": ["O 1.150 0.572 1.167", "Si 1.447 -0.806 0.289", "Si 2.643 -0.356 -1.690", "Si -0.542 -1.957 -0.232", "H 2.286 -1.681 1.153", "F -0.538 2.137 0.186", "O -2.579 1.129 1.449", "O -1.088 1.744 -2.338", "O -0.705 0.125 3.296", "H 0.057 0.244 2.694", "H 2.949 -1.632 -2.394", "H 3.930 0.335 -1.399", "H 1.854 0.504 -2.610", "H -1.298 -2.341 0.991", "H -0.221 -3.197 -0.991", "H -1.431 -1.118 -1.080", "H -2.951 0.439 0.880", "H -1.834 1.528 0.919", "H -1.293 0.800 -2.410", "H -0.870 1.879 -1.377", "H 0.494 1.238 0.760", "H -1.460 0.416 2.738"], "saddle 1": ["O -0.841 1.594 0.136", "Si 0.378 0.957 1.135", "Si 2.399 2.140 1.284", "Si 0.590 -1.372 1.359", "H -0.329 1.335 2.425", "F 1.248 0.478 -0.768", "O -3.218 0.087 0.089", "O -2.324 -1.867 -1.719", "O -0.043 -0.709 -2.667", "H -0.591 1.529 -0.799", "H 2.604 2.814 2.602", "H 2.454 3.213 0.249", "H 3.583 1.262 1.073", "H 0.174 -1.873 2.704", "H -0.243 -2.100 0.362", "H 1.998 -1.818 1.162", "H -2.425 0.662 0.156", "H -2.941 -0.616 -0.541", "H -1.476 -1.477 -2.057", "H -2.044 -2.616 -1.171", "H 0.560 -1.345 -3.079", "H 0.486 -0.278 -1.936"], "intermediate 1": ["O -1.853 0.880 0.274", "Si -0.711 -0.509 0.307", "Si -2.046 -2.066 1.456", "Si 1.012 0.507 1.551", "H -0.697 -0.517 -1.177", "F 0.546 -1.969 0.151", "O 2.195 -1.260 -1.807", "O 1.678 1.463 -2.436", "O -0.496 2.736 -1.141", "H -2.119 1.219 1.142", "H -3.292 -1.482 2.036", "H -2.477 -3.182 0.563", "H -1.302 -2.694 2.585", "H 1.389 -0.339 2.722", "H 0.651 1.848 2.099", "H 2.259 0.693 0.755", "H 1.618 -1.572 -1.067", "H 3.095 -1.295 -1.452", "H 0.905 1.817 -1.944", "H 1.782 0.528 -2.154", "H -1.070 3.089 -1.836", "H -1.069 2.105 -0.627"], "saddle 2": ["O 0.528 -0.905 1.160", "Si 1.450 0.093 0.194", "Si 0.814 0.183 -2.061", "Si 2.158 2.094 1.185", "H -0.206 1.394 0.123", "F 2.829 -0.857 0.180", "O -1.856 0.226 1.123", "O -0.638 -3.097 -0.259", "O -2.998 -1.574 -0.469", "H -0.395 -0.568 1.334", "H 0.900 1.593 -2.532", "H 1.666 -0.641 -2.969", "H -0.589 -0.278 -2.235", "H 3.591 2.095 1.606", "H 1.344 2.389 2.397", "H 1.978 3.214 0.221", "H -2.252 0.777 1.815", "H -0.989 0.953 0.551", "H -1.493 -2.631 -0.402", "H -0.118 -2.447 0.256", "H -2.653 -0.848 0.126", "H -3.071 -1.165 -1.345"], "the products' complex": ["O -0.680 -0.894 -0.272", "Si -1.529 0.450 -0.257", "Si -1.597 1.474 1.875", "Si -0.872 1.962 -1.956", "H 2.511 0.789 0.516", "F -3.127 0.143 -0.594", "O 0.501 -1.840 1.875", "O 1.354 -1.233 -1.903", "O 2.680 -2.522 0.225", "H 0.541 -1.100 -1.325", "H -2.135 0.546 2.909", "H -2.451 2.696 1.878", "H -0.231 1.884 2.302", "H 0.526 2.422 -1.729", "H -0.927 1.326 -3.303", "H -1.739 3.174 -1.993", "H -0.031 -2.580 2.202", "H -0.003 -1.487 1.077", "H 1.865 1.075 0.799", "H 1.060 -1.811 -2.623", "H 2.309 -2.120 -0.592", "H 1.975 -2.354 0.889"]}, "run_times": ["search by a learned potential (OrbMol-v2) plus a model of solvation, 4 runs (10 to 22 atoms): 17 to 947 s each on 16 vCPUs (AMD EPYC, Intel Xeon).", "convergence of saddles, with the descents to their ends, by B3LYP-D4 in C-PCM water, in PySCF, 2 runs (22 atoms): 333 to 380 s each on 8 vCPUs (AMD EPYC).", "relaxation of the lowest candidates by B3LYP-D4 in C-PCM water, in PySCF, 4 runs (22 atoms): 201 to 324 s each on 8 vCPUs (AMD EPYC, Intel Xeon).", "vibrations by B3LYP-D4 in C-PCM water, in PySCF, 5 runs (22 atoms): 312 to 434 s each on 16 vCPUs (AMD EPYC, Intel Xeon).", "relaxation of the lowest candidates by B3LYP-D4 in C-PCM water, in PySCF, 5 runs (2 to 12 atoms): 12 to 149 s each on 4 vCPUs (AMD EPYC, Intel Xeon).", "vibrations by B3LYP-D4 in C-PCM water, in PySCF, 5 runs (2 to 12 atoms): 4 to 212 s each on 4 vCPUs (AMD EPYC, Intel Xeon).", "search by a learned potential (OrbMol-v2) plus a model of solvation, 2 runs (2 atoms): 11 to 13 s each on 4 vCPUs (AMD EPYC).", "def2-TZVPD single points in PySCF, in four functionals in SMD water, and in ωB97M-V also in C-PCM and a vacuum, 10 runs (2 to 22 atoms): 5 to 447 s each on 4 vCPUs (AMD EPYC, Intel Xeon)."]}